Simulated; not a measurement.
{"formula": "Ba4HfTi3O12", "space_group": "I4mm", "property": "Raman spectrum", "method": {"name": "harmonic modes at Γ, from force constants, Born charges and Raman tensors by perturbation theory in r²SCAN, with Placzek's formula for a powder's areas at 532 nm and 300 K, off resonance", "program": "The DFT code, with our own scripts for the modes, their symmetries and their areas", "known_error": "In our tests on 40 insulators, half of 110 measured Raman lines were met within 1.4%, and nine in ten within 7%; none of those crystals had an imaginary mode at Γ."}, "notes": ["Strongest means of largest area. Widths aren't calculated, and a narrow line may stand taller.", "A mode whose frequency is imaginary or zero has no Raman strength.", "Only a few kinds of bond are examined in naming a mode's motion, so it may also stretch others.", "Polar modes are given at their transverse frequencies, with only the Raman area that is scattered within about 15 cm⁻¹ of those. Their longitudinal and oblique waves scatter at other frequencies, and are left out of the lines, the total and the shares.", "A negative frequency is an imaginary one.", "The values leave out spin–orbit coupling.", "The remaining notes are on the crystal's structure and ground state.", "The gap in r²SCAN is typically 20 to 30% too narrow, by our tests."], "caution": "Some of these results are doubtful; see the notes after them.", "values": {"lines_allowed_by_symmetry": 38, "strongest_line_cm-1": null, "strongest_line_percent_of_area": null, "strongest_line_efficiency_1e-9_per_cm_per_sr": null, "total_efficiency_1e-9_per_cm_per_sr": null, "lines": [{"frequency_cm-1": -229, "symmetry": "E", "area_percent_of_strongest": null, "kinetic_energy_and_motion": "Ti 58%, O 42%; stretches Ti–O"}, {"frequency_cm-1": 95, "symmetry": "E", "area_percent_of_strongest": null, "kinetic_energy_and_motion": "Ba 92%"}, {"frequency_cm-1": 95, "symmetry": "B2", "area_percent_of_strongest": null, "kinetic_energy_and_motion": "Ba 100%"}, {"frequency_cm-1": 97, "symmetry": "B1", "area_percent_of_strongest": null, "kinetic_energy_and_motion": "Ba 86%"}, {"frequency_cm-1": 102, "symmetry": "A1", "area_percent_of_strongest": null, "kinetic_energy_and_motion": "Ba 79%, Hf 19%"}, {"frequency_cm-1": 106, "symmetry": "E", "area_percent_of_strongest": null, "kinetic_energy_and_motion": "Ba 81%, Hf 17%"}, {"frequency_cm-1": 112, "symmetry": "B2", "area_percent_of_strongest": null, "kinetic_energy_and_motion": "Ba 100%"}, {"frequency_cm-1": 137, "symmetry": "A1", "area_percent_of_strongest": null, "kinetic_energy_and_motion": "Hf 50%, Ti 23%, Ba 20%"}, {"frequency_cm-1": 150, "symmetry": "E", "area_percent_of_strongest": null, "kinetic_energy_and_motion": "Ba 45%, Hf 41%"}, {"frequency_cm-1": 158, "symmetry": "A1", "area_percent_of_strongest": null, "kinetic_energy_and_motion": "O 44%, Ba 39%, Ti 17%"}, {"frequency_cm-1": 172, "symmetry": "E", "area_percent_of_strongest": null, "kinetic_energy_and_motion": "O 49%, Ti 25%, Ba 15%"}, {"frequency_cm-1": 186, "symmetry": "E", "area_percent_of_strongest": null, "kinetic_energy_and_motion": "O 98%"}, {"frequency_cm-1": 226, "symmetry": "B1", "area_percent_of_strongest": null, "kinetic_energy_and_motion": "O 51%, Ti 37%"}, {"frequency_cm-1": 252, "symmetry": "A1", "area_percent_of_strongest": null, "kinetic_energy_and_motion": "O 57%, Ti 30%"}, {"frequency_cm-1": 262, "symmetry": "E", "area_percent_of_strongest": null, "kinetic_energy_and_motion": "O 69%, Ti 26%"}, {"frequency_cm-1": 266, "symmetry": "E", "area_percent_of_strongest": null, "kinetic_energy_and_motion": "O 69%, Ti 23%"}, {"frequency_cm-1": 276, "symmetry": "B1", "area_percent_of_strongest": null, "kinetic_energy_and_motion": "O 99%"}, {"frequency_cm-1": 282, "symmetry": "E", "area_percent_of_strongest": null, "kinetic_energy_and_motion": "O 96%"}, {"frequency_cm-1": 301, "symmetry": "A1", "area_percent_of_strongest": null, "kinetic_energy_and_motion": "Ti 60%, O 40%"}, {"frequency_cm-1": 328, "symmetry": "E", "area_percent_of_strongest": null, "kinetic_energy_and_motion": "O 98%"}, {"frequency_cm-1": 331, "symmetry": "B2", "area_percent_of_strongest": null, "kinetic_energy_and_motion": "O 100%"}, {"frequency_cm-1": 338, "symmetry": "B1", "area_percent_of_strongest": null, "kinetic_energy_and_motion": "O 91%"}, {"frequency_cm-1": 344, "symmetry": "E", "area_percent_of_strongest": null, "kinetic_energy_and_motion": "O 98%"}, {"frequency_cm-1": 383, "symmetry": "A1", "area_percent_of_strongest": null, "kinetic_energy_and_motion": "O 52%, Ti 38%"}, {"frequency_cm-1": 393, "symmetry": "E", "area_percent_of_strongest": null, "kinetic_energy_and_motion": "O 91%; stretches Ti–O"}, {"frequency_cm-1": 408, "symmetry": "E", "area_percent_of_strongest": null, "kinetic_energy_and_motion": "Ti 54%, O 36%"}, {"frequency_cm-1": 426, "symmetry": "B1", "area_percent_of_strongest": null, "kinetic_energy_and_motion": "O 89%; stretches Ti–O"}, {"frequency_cm-1": 433, "symmetry": "E", "area_percent_of_strongest": null, "kinetic_energy_and_motion": "Ti 62%, O 35%"}, {"frequency_cm-1": 452, "symmetry": "A1", "area_percent_of_strongest": null, "kinetic_energy_and_motion": "O 93%; stretches Ti–O"}, {"frequency_cm-1": 461, "symmetry": "E", "area_percent_of_strongest": null, "kinetic_energy_and_motion": "O 98%"}, {"frequency_cm-1": 464, "symmetry": "B2", "area_percent_of_strongest": null, "kinetic_energy_and_motion": "O 100%"}, {"frequency_cm-1": 471, "symmetry": "A1", "area_percent_of_strongest": null, "kinetic_energy_and_motion": "O 93%; stretches Ti–O"}, {"frequency_cm-1": 494, "symmetry": "E", "area_percent_of_strongest": null, "kinetic_energy_and_motion": "O 99%; stretches Ti–O"}, {"frequency_cm-1": 538, "symmetry": "A1", "area_percent_of_strongest": null, "kinetic_energy_and_motion": "O 95%; stretches Ti–O"}, {"frequency_cm-1": 596, "symmetry": "B1", "area_percent_of_strongest": null, "kinetic_energy_and_motion": "O 76%, Ti 23%; stretches Ti–O"}, {"frequency_cm-1": 712, "symmetry": "A1", "area_percent_of_strongest": null, "kinetic_energy_and_motion": "O 100%; stretches Ti–O"}, {"frequency_cm-1": 773, "symmetry": "A1", "area_percent_of_strongest": null, "kinetic_energy_and_motion": "O 100%; stretches Ti–O"}, {"frequency_cm-1": 775, "symmetry": "B1", "area_percent_of_strongest": null, "kinetic_energy_and_motion": "O 91%; stretches Ti–O"}], "optical_modes_by_where_symmetry_allows_them": {"Raman": "7B1 + 4B2", "Raman and infrared": "11A1 + 16E", "neither Raman nor infrared": "3A2"}, "mean_electronic_permittivity": 5.25}, "structure": {"cell": {"a": 8.061, "c": 8.185}, "sites": [["Ba", "8c", 0.2493, 0.2493, 0], ["Hf", "2a", 0, 0, 0.2527], ["Ti", "2a", 0, 0, 0.7507], ["Ti", "4b", 0, 0.5, 0.2377], ["O", "2a", 0, 0, 0.0001], ["O", "2a", 0, 0, 0.5129], ["O", "4b", 0, 0.5, 0.0154], ["O", "8d", 0.2496, 0, 0.7557], ["O", "8d", 0.2574, 0, 0.2584]], "relaxed_in": "r²SCAN", "starting_structure": "an ordered model of a disordered alloy, made by putting other elements into a structure from the Materials Project or the Crystallography Open Database and relaxing it with the learned potential PET-OMat"}, "ground_state": {"method": "r²SCAN", "program": "dft", "energy_above_hull_meV_per_atom": 8, "magnetic_order": "none"}, "notes_on_the_results": {"notes": ["By the unsettled areas, the line of largest area above 50 cm⁻¹, at 538 cm⁻¹ and of symmetry A1, has an efficiency of 459 × 10⁻⁹ per cm and steradian, and 35% of the area of all the transverse lines above 50 cm⁻¹. Together, they have 1327 × 10⁻⁹ per cm and steradian.", "No strongest line or area counts as a value, since the structure is unstable as calculated.", "In the vibration at 538 cm⁻¹, with the largest move of an atom taken as 0.1 Å, the first-order changes of length include −0.01 to +0.11 Å for Ti–O (1.82 to 2.04 Å long, and changing most at 1.82) and −0.03 to +0.01 Å for Hf–O (2.07 to 2.13 Å long, and changing most at 2.13).", "With a least direct gap of only 2.56 eV in r²SCAN, the Raman strengths are rough, and in our test a gap of 1.2 eV gave ZnO the wrong strongest line. They grow fast as a gap narrows, so any error in the gap shows in them, and a laser of 2.33 eV that is near the real gap, or above it, gives other strengths, by resonance.", "An imaginary frequency means that in r²SCAN the crystal would distort along that vibration. Moving the atoms along the vibration at 229i cm⁻¹ would lower the space group to Cm, or further, depending on how its components are combined.", "Its harmonic spectrum, by frozen waves, has a mode of 229i cm⁻¹ at Γ, so the crystal may distort at 0 K, and all of this is for the undistorted structure."]}, "run_times": {"this_property": ["r²SCAN DFPT Γ-point phonons, permittivity and Born charges with their ground state (20 atoms, 4×4×4 k-mesh, further k-points of its own for the field's response): 52 s on 16 vCPUs (AMD EPYC).", "r²SCAN DFPT Raman tensors and χ⁽²⁾ with their ground state (20 atoms, 4×4×4 k-mesh, further k-points of its own for the field's response): 1.9 min on 16 vCPUs (AMD EPYC).", "Together these used 45 vCPU-minutes."]}}